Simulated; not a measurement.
{"formula": "YSc3Rh", "space_group": "Pmmn", "property": "optical response and colour of a metal", "method": {"name": "r²SCAN", "program": "dft", "known_error": "In our tests on 21 metals, its reflectance near 633 nm missed the measured one by 4 percentage points in the median, but by 19 to 28 in copper, TiN and AuAl₂, and in an earlier test by 38 in VN."}, "notes": ["The spectrum is that of independent particles, without local fields or spin–orbit coupling. The free electrons' damping isn't calculated, but taken as 0.1 eV. The transitions between bands are smeared by 0.1 eV, and their lifetimes, which would smooth peaks and dips, are left out.", "A reflectance is a flat surface's at normal incidence, and the colour is that of its mirror reflection in daylight. They and ε are means over polarisations. The film is free-standing and has that mean ε, and the sunlight is AM1.5G. The sphere is far smaller than the wavelength, and a value for a range is a mean over photon energy. The dip is the lowest clear local minimum from 390 to 750 nm, and its place is only rough.", "The lowest plasmon is taken as the first energy at which ε₁ rises through zero with an ε₂ under 2, or under 5 if that zero is sharp. The strongest peak of energy loss can lie far higher. Over 8 eV ε₁ often grazes zero, so the plasmon can be many eV wide, and another zero could have counted. Its energy hasn't been tested against measurement."], "values": {"unscreened_plasma_energy_of_free_electrons_eV": 2.6, "least_unscreened_plasma_energy_over_polarisations_eV": 1.89, "polarisation_of_plasmon_and_onset": "along a", "lowest_plasmon_eV": 12.3, "interband_onset_eV": null, "reflectance_percent": {"450 nm": 42, "550 nm": 50, "633 nm": 53, "650 nm": 52}, "permittivity_at_633_nm": {"ε1": -0.21, "ε2": 18}, "dip_in_reflectance": {"wavelength_nm": 440, "reflectance_percent": 42}, "interband_ε2": {"0.5 eV": 42, "0.75 eV": 34, "1 eV": 28, "1.25 eV": 23, "1.5 eV": 22, "2 eV": 17, "3 eV": 12, "5 eV": 6.9}, "plasmonic_quality_−ε1/ε2_at_633_nm": 0.01, "colour_CIELAB": {"L*": 76, "a*": 0, "b*": 8, "C*": 8}, "sunlight_absorbed_by_an_opaque_piece_percent": 47, "daylight_through_a_10_nm_film_percent": 30, "width_of_hyperbolic_range_eV": 0.0, "absorption_of_a_small_sphere_in_water_um2_per_um3": {"400 to 700 nm": 18, "700 to 1350 nm": 6.4}, "mean_interband_ε2_from_800_to_2500_nm": 29}, "structure": {"origin_choice": 2, "cell": {"a": 4.98, "b": 7.542, "c": 6.251}, "sites": [["Y", "2a", 0.25, 0.25, 0.2012], ["Sc", "2b", 0.25, 0.75, 0.0976], ["Sc", "4e", 0.25, 0.0517, 0.6804], ["Rh", "2b", 0.25, 0.75, 0.5086]], "relaxed_in": "r²SCAN", "starting_structure": "a calculated one from the Alexandria database"}, "ground_state": {"method": "r²SCAN", "program": "dft", "energy_above_hull_meV_per_atom": 105, "magnetic_order": "none"}, "notes_on_the_results": {"notes": ["The free electrons' plasma energy is 2.60 eV (3.4 along a, 1.9 along b and 2.2 along c). The plasmon is given for light polarised along a, where the crystal conducts best. That polarisation's ε₁ first rises through zero at 1.43 eV, but with an ε₂ of 17 that is too damped to count as a plasmon. The lowest zero that is sharp, or has little loss, is the plasmon at 12.30 eV.", "For light polarised along a, the ε₂ of the transitions between bands is already over 1 at 0.3 eV, the lowest energy that is looked at, so no onset is given. A clear window, in which it stays under 1 just above the plasmon, is looked for only where the plasmon lies under 5 eV.", "At 633 nm, by axis, ε is 2.2 + 16i along a, 1.0 + 20i along b and −3.8 + 18i along c. Depending on the polarisation, it reflects 48% along a, 53% along b and 56% along c, a contrast of 8 points.", "The absorption of a small sphere of it in water has no strong, clear peak between 0.5 and 5 eV, but rises to 77 μm² per μm³ by 5 eV. The sphere's plasmon needs ε₁ near −3.5 and a small ε₂.", "From 0.48 eV to 1.42 eV, ε₁ is negative for one polarisation and positive for another, and that is the widest of several such stretches. But to count as hyperbolic it has to be larger in size than ε₂ in both, and no such range is 0.05 eV wide. Within that stretch it comes nearest at 1.16 eV, where ε is −6.6 + 22i along a, 9.7 + 27i along b and −2.9 + 29i along c."]}, "run_times": {"this_property": ["r²SCAN single point with independent-particle optics (10 atoms, 240 k-points, 120-point k-mesh for the optics, 178 bands, k·p interpolation between the k-points): 89 s on 4 vCPUs (AMD EPYC)."]}}